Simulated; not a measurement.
{"formula": "Ba8Bi4O17", "space_group": "Cm", "property": "refractive index and optical absorption", "method": {"name": "r²SCAN by independent particles, moved to HSE06's gap, without excitons, local fields, phonons or spin–orbit coupling", "program": "dft", "known_error": "In our tests on 54 crystals with direct gaps over 1.2 eV, it missed the refractive index measured below the gap by 3% on average, while Abbe numbers were about a quarter too high, and absorption near the edge was often only half the measured."}, "notes": ["If p, d or f levels of Bi form a band edge, spin–orbit coupling mixes them, which can brighten a weak or forbidden transition, though not one that parity forbids, and can shrink the spread between polarisations.", "The onsets share the error of HSE06's gap. In our tests on 150 semiconductors to which it gave 1 to 4 eV, HSE06 missed the measured gap by 0.3 eV on average, and was up to about 1 eV too narrow in ionic ones.", "Coordinates of k are in the reciprocal axes of the conventional cell.", "The remaining notes are on the crystal's structure and ground state.", "The gap in r²SCAN is typically 20 to 30% too narrow, by our tests."], "values": {"refractive_index_at_long_wavelengths": 2.19, "electronic_permittivity": 4.8, "refractive_index_at_589_nm": 2.46, "refractive_index_at_589_nm_by_polarisation": {"along b": 2.34, "at 15° from c": 2.56, "at 32° from a": 2.55}, "birefringence_at_long_wavelengths": 0.064, "birefringence_at_589_nm": 0.218, "abbe_number": null, "onset_of_direct_absorption_at_1_per_μm_eV": 1.91, "onset_above_band_gap_eV": 0.01, "onset_of_direct_absorption_at_10_per_μm_eV": 2.4, "direct_absorption_at_589_nm_per_μm": 6.5, "efficiency_of_an_ideal_solar_cell_0.5_μm_thick_by_direct_absorption_percent": 22.9}, "structure": {"cell": {"a": 19.806, "b": 8.801, "c": 6.284, "beta": 107.25}, "sites": [["Ba", "2a", 0, 0, 0], ["Ba", "2a", 0.3643, 0, 0.3025], ["Ba", "4b", 0.0205, 0.2381, 0.5123], ["Ba", "4b", 0.1906, 0.2364, 0.1719], ["Ba", "4b", 0.3287, 0.2563, 0.7841], ["Bi", "2a", 0.1789, 0, 0.654], ["Bi", "2a", 0.514, 0, 0.0137], ["Bi", "2a", 0.6747, 0, 0.6546], ["Bi", "2a", 0.8414, 0, 0.3322], ["O", "2a", 0.0905, 0, 0.7785], ["O", "2a", 0.1115, 0, 0.3263], ["O", "2a", 0.25, 0, 0.9777], ["O", "2a", 0.2663, 0, 0.5262], ["O", "2a", 0.459, 0, 0.6763], ["O", "2a", 0.5704, 0, 0.3655], ["O", "2a", 0.6081, 0, 0.94], ["O", "2a", 0.7398, 0, 0.4317], ["O", "2a", 0.7791, 0, 0.9841], ["O", "2a", 0.8899, 0, 0.6787], ["O", "2a", 0.9431, 0, 0.3055], ["O", "4b", 0.1758, 0.2428, 0.6555], ["O", "4b", 0.331, 0.2674, 0.3357], ["O", "4b", 0.4657, 0.1975, 0.0676]], "relaxed_in": "r²SCAN", "starting_structure": "a calculated one from the Alexandria database"}, "ground_state": {"method": "r²SCAN", "program": "dft", "energy_above_hull_meV_per_atom": 10, "magnetic_order": "none"}, "notes_on_the_results": {"notes": ["Every transition is moved up by 0.59 eV, which makes the least direct gap 1.90 eV, as in HSE06. That is also its band gap.", "The transition across r²SCAN's least direct gap, at the zone-boundary point k = (0, 0, 0.5), is weak: its Kane energy 2|p|²/m is 0.56 eV, as a mean over polarisations. No transition at that point up to 3.0 eV higher has a mean Kane energy of 1 eV.", "Some polarisation reaches 1 per μm at 1.90 eV, and at 2.55 eV all of them do, a spread of 0.65 eV. The first polarisation lies at 7° from c and the last along b, 90° apart.", "Up to 9 eV, the mean ε₂, smoothed, has peaks of 1.9 at 2.5 eV, 2.8 at 4.2 eV and 5.6 at 6.8 eV.", "Light of 589 nm lies above the direct gap, so the index there is the real part of a complex one, which we haven't tested and which can change fast with the wavelength. The mean index doesn't rise from 656 nm to 486, where it is 2.53 and 2.23, so it has no Abbe number.", "Sunlight (AM1.5G) offers 16.9 mA/cm² above the band gap of 1.90 eV, of which a film 500 nm thick on a mirror, with no reflection at its front, absorbs 15.5. With only the radiative loss of a perfect absorber with that gap, a film's efficiency would be 22.9%."]}, "run_times": {"this_property": ["HSE06 single point with band energies (29 atoms, 32 k-points, bands at 3 k-points): 77 s on 32 vCPUs (AMD EPYC).", "r²SCAN single point with independent-particle optics, 2 runs (29 atoms, 48 k-points): 41 s (1 k-point for the optics, 80 empty bands) and 11 min (144 empty bands) on 16 vCPUs (AMD EPYC).", "Together these used 3.7 vCPU-hours."]}}